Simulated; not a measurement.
{"subject": "Segregation of S in place of Ti to the coincidence interface of C54 TiSi2(001) with Ta-terminated WC-type TaN(0001)", "series": ["Guests in place of Ti at the coincidence interface of C54 TiSi2(001) with Ta-terminated WC-type TaN(0001), in which the guest changes", "S in place of Ti at the interfaces of TiSi2 (C54), in which the other material or the faces that meet changes"], "method": "Plane-wave PAW r²SCAN, at a cutoff of 510 eV, with no spin–orbit coupling, zero-point energy or entropy. The periodic cell has 259 sites and one guest for every 1.38 nm² of the interface, 12.6 Å from its images. Its size is fixed, and its second interface, whose atoms are held, is 13.0 Å away across the TiSi2. The learned potential PET-MAD proposed forms at the interface from 63 starts. r²SCAN relaxed 6 of those forms, mostly the likeliest to be lowest. The perfect crystal, in a cell of 96 sites, was searched likewise. Throughout, the perfect crystal included, the guest replaces one Ti atom. It may prefer another sort of site, which isn't compared here. A guest beside a vacancy wasn't tried, and a large one may lie lower there. Nor was it tried on the sites of the TaN or inside that, where it may lie lower. Relaxations ran to 0.015 eV/Å, looser than the program's default, on 4 k-points with a Gaussian smearing of 0.25 eV. Each energy is a single point on 19 k-points, at a smearing of 0.15 eV, with a search for lower electronic states, extrapolated to no smearing. In those the program solves a few k-points and interpolates to the rest, which isn't its default, and the search's trials take a coarser mesh. The other cells' meshes are about as dense. The other methods are such single points on r²SCAN's lowest structures, scaled to their own volume of TiSi2: PBEsol (480 eV, lengths × 0.996) and RPBE (480 eV, lengths × 1.0114). Neighbours are an element's atoms up to 1.25 times as far as its nearest. A segregation energy is a form's energy less that of the guest's lowest form in the perfect crystal, so a negative one means that the interface binds it. Whether the guest would dissolve or precipitate isn't tested.", "known_errors": "In our tests on 6 cases at interfaces, twice the area moved the lowest segregation energy by 0.04 eV on average (8% of the mean size, and at most 0.11 eV), and the change in the work of separation by 0.07 eV on average (8% of the mean size, and at most 0.18 eV). Harder searches on other potentials found a form over 0.05 eV lower, in the bulk or at the interface, in none of 20 random cases, and on the faces in 4 of 20. None of those tests had a compound wire or SiO2. ", "lab_check": "Too few measurements could be compared to pass or fail our segregation energies at interfaces. Against the only one, a loosely measured enthalpy at Al's interface with Al₂O₃, r²SCAN bound the guest too weakly, by 57% of the measured size.", "clean_interface": {"method": "r²SCAN", "surface_cells_of_wire_and_partner": [7, 19], "angle_between_their_shortest_lattice_vectors_deg": 4.2, "wire_strain_percent": 0, "partner_principal_strains_percent": [-1.2, -1.8], "wire_thickness_A": 13.0, "partner_thickness_A": 11.1, "wire_atoms_in_a_full_layer": 21, "wire_atoms_added_at_the_interface": 0, "wires_outer_layers": [{"atoms": 21, "spacing_from_the_partners_first_layer_A": 2.35}], "pairs_across_the_interface": {"Si-N": {"shortest_A": 3.7}, "Si-Ta": {"shortest_A": 2.55, "within_3.37_A": {"pairs_per_nm2": 26.2, "mean_A": 2.8}}, "Ti-N": {"shortest_A": 3.95}, "Ti-Ta": {"shortest_A": 2.62, "within_3.96_A": {"pairs_per_nm2": 21.8, "mean_A": 3.23}}}, "work_of_separation_J_m2": 4.22, "work_of_parting_one_layer_within_the_wire_J_m2": 2.88, "found_by": "learned potentials' searches over translations and the number of the wire's formula units, with the lowest forms relaxed in r²SCAN. The orientation and termination were chosen, and the interface was kept sharp."}, "doubts": ["Some of these results are doubtful; see the notes after them."], "in_the_perfect_crystal": [{"form": "in place of Ti", "r²SCAN": {"site_without_the_guest": {"neighbours": "10 Si at a mean 2.67 Å and 4 Ti at a mean 3.19 Å", "Voronoi_volume_A3": 14.0}, "guest_off_that_site_A": 0.98, "guest_to_neighbours_A": {"Si": [2.15, 2.15], "Ti": [2.62, 2.62]}, "guest_Voronoi_volume_A3": 15.4, "largest_move_of_the_host_A": 0.37, "guest_Bader_charge_e": -1.48}}], "at_the_interface": [{"form": "in place of Ti, 0.6 Å from the plane", "such_places_per_nm2": 0.73, "r²SCAN": {"site_without_the_guest": {"neighbours": "8 Si at a mean 2.73 Å, 2 Ta at a mean 2.94 Å and 2 Ti at a mean 3.15 Å", "Voronoi_volume_A3": 15.4}, "guest_off_that_site_A": 1.39, "guest_to_neighbours_A": {"Ta": [2.33, 2.47, 2.51], "Si": [2.59, 2.76, 2.89, 3.15], "N": [3.21]}, "guest_Voronoi_volume_A3": 17.1, "largest_move_of_the_host_A": 0.88, "guest_Bader_charge_e": -1.09, "segregation_energy_eV": -3.06}}, {"form": "in place of Ti, 0.7 Å from the plane (the roomiest site)", "such_places_per_nm2": 0.73, "r²SCAN": {"site_without_the_guest": {"neighbours": "8 Si at a mean 2.73 Å, 1 Ta at a mean 2.64 Å and 2 Ti at a mean 3.13 Å", "Voronoi_volume_A3": 15.4}, "guest_off_that_site_A": 0.93, "guest_to_neighbours_A": {"Si": [2.34, 2.71], "Ta": [2.41, 2.52, 2.69], "Ti": [2.78]}, "guest_Voronoi_volume_A3": 16.8, "largest_move_of_the_host_A": 0.55, "guest_Bader_charge_e": -1.21, "segregation_energy_eV": -2.9}}, {"form": "in place of Ti, 0.6 Å from the plane", "such_places_per_nm2": 0.73, "r²SCAN": {"site_without_the_guest": {"neighbours": "8 Si at a mean 2.69 Å, 3 Ta at a mean 3.00 Å and 2 Ti at a mean 3.21 Å", "Voronoi_volume_A3": 14.9}, "guest_off_that_site_A": 1.19, "guest_to_neighbours_A": {"Si": [2.32, 2.83], "Ta": [2.39, 2.39, 2.51], "Ti": [3.1, 3.81, 3.82], "N": [3.18]}, "guest_Voronoi_volume_A3": 16.2, "largest_move_of_the_host_A": 0.46, "guest_Bader_charge_e": -1.2, "segregation_energy_eV": -2.22}}, {"form": "in place of Ti, 0.7 Å from the plane", "such_places_per_nm2": 0.73, "r²SCAN": {"site_without_the_guest": {"neighbours": "8 Si at a mean 2.71 Å, 2 Ta at a mean 2.87 Å and 2 Ti at a mean 3.13 Å", "Voronoi_volume_A3": 15.1}, "guest_off_that_site_A": 0.99, "guest_to_neighbours_A": {"Si": [2.36, 2.73], "Ta": [2.41, 2.48, 2.57], "Ti": [2.94]}, "guest_Voronoi_volume_A3": 16.3, "largest_move_of_the_host_A": 0.45, "guest_Bader_charge_e": -1.21, "segregation_energy_eV": -2.16}}, {"form": "off its site, 0.6 Å from the plane, with one Ti site left empty 1.9 Å away", "such_places_per_nm2": 0.73, "r²SCAN": {"site_without_the_guest": {"neighbours": "8 Si at a mean 2.72 Å, 2 Ta at a mean 2.88 Å and 2 Ti at a mean 3.12 Å", "Voronoi_volume_A3": 15.1}, "guest_off_that_site_A": 1.85, "guest_to_neighbours_A": {"Ta": [2.4, 2.4, 2.53], "Si": [2.58, 2.93, 3.05, 3.08, 3.19], "N": [3.21], "Ti": [3.26, 3.36, 3.95]}, "guest_Voronoi_volume_A3": 17.0, "largest_move_of_the_host_A": 1.46, "guest_Bader_charge_e": -1.08, "segregation_energy_eV": -2.07}}, {"form": "in place of Ti, 0.5 Å from the plane", "such_places_per_nm2": 0.73, "r²SCAN": {"site_without_the_guest": {"neighbours": "8 Si at a mean 2.67 Å, 4 Ta at a mean 3.14 Å and 2 Ti at a mean 3.15 Å", "Voronoi_volume_A3": 15.0}, "guest_off_that_site_A": 1.1, "guest_to_neighbours_A": {"Ta": [2.36, 2.42, 2.45], "Si": [2.69, 2.85, 2.94, 3.1, 3.24], "N": [3.18]}, "guest_Voronoi_volume_A3": 17.3, "largest_move_of_the_host_A": 1.07, "guest_Bader_charge_e": -1.05, "segregation_energy_eV": -2.04}}], "lowest_form": {"segregation_energy_eV": {"r²SCAN": -3.06, "PBEsol": -2.76, "RPBE": -2.78}, "agreement": "The methods agree on the sign. In r²SCAN, PBEsol and RPBE the interface binds the guest. They span 0.30 eV, or 10% of the largest."}, "cohesion": {"method": "The cell is parted between its two materials by 13 Å of vacuum, with a dipole correction, and relaxed. The change in the work of separation is the guest's energy on the faces less that in its lowest form at the interface (Rice and Wang's measure), so a positive one strengthens it and a negative one embrittles it. This is ideal brittle parting, with no plasticity, and it matters only as far as the guest gathers there. r²SCAN relaxed 9 of the potential's forms on the faces. The two materials stay joined at the cell's second interface.", "lab_check": "This sort missed its lab check, of the sign of a guest's effect on adhesion. With the guest in the lowest form that counted on either face, r²SCAN (in some cases r²SCAN+rVV10) had the right sign in 12 of 13 cases where it lowers a measured adhesion, and in 6 of 11 where it raises one (3 of 11 before we found values on oxides' faces unsound, and stopped counting them). With the guest kept on the wire's face those were 9 of 13 and 9 of 11. Most of the measurements are loose, and a bare face can be far more reactive than a real one.", "doubts": ["Some of these results are doubtful; see the notes after them."], "with_the_guest_on_the_face_of_the_wire": {"form": "1.4 Å beyond the outermost plane of the face of TiSi2, with one Ti site left empty 3.2 Å away", "r²SCAN": {"site_without_the_guest": {"neighbours": "8 Si at a mean 2.66 Å and 2 Ti at a mean 3.25 Å"}, "guest_off_that_site_A": 3.2, "guest_to_neighbours_A": {"Si": [2.22, 2.23], "Ti": [2.53]}, "largest_move_of_the_host_A": 0.5, "guest_Bader_charge_e": -1.35, "change_in_work_function_eV": 0.2, "segregation_energy_eV": -5.37}, "change_in_work_of_separation_eV_per_guest": {"r²SCAN": -2.31, "PBEsol": -2.18, "RPBE": -2.28}, "at_this_coverage": {"r²SCAN": {"J_m2": -0.27, "percent_of_the_clean_work": -6.4}}, "agreement": "The methods agree on the sign. In r²SCAN, PBEsol and RPBE it lowers the work of this parting, which isn't the easiest. They span 0.13 eV, or 6% of the largest."}, "with_the_guest_on_the_face_of_the_other_material": {"form": "1.8 Å beyond the outermost plane of the face of TaN, with one Ti site left empty on the other face", "r²SCAN": {"site_without_the_guest": {"neighbours": "8 Si at a mean 2.70 Å and 2 Ti at a mean 3.17 Å"}, "guest_to_neighbours_A": {"Ta": [2.46, 2.46, 2.47], "N": [3.21]}, "largest_move_of_the_host_A": 0.41, "guest_Bader_charge_e": -1.03, "change_in_work_function_eV": -0.01, "segregation_energy_eV": -6.96}, "change_in_work_of_separation_eV_per_guest": {"r²SCAN": -3.9, "PBEsol": -3.71, "RPBE": -3.74}, "at_this_coverage": {"r²SCAN": {"J_m2": -0.45, "percent_of_the_clean_work": -10.8}}, "agreement": "The methods agree on the sign. In r²SCAN, PBEsol and RPBE it lowers the work of separation of the interface. They span 0.19 eV, or 5% of the largest."}, "notes_on_the_results": {"doubts": ["In r²SCAN, on the faces, the cell without the guest is magnetic, which may be an artefact.", "The clean TiSi2 parts more easily within itself, so this isn't where the joint would break, and its own atoms may also gain by staying on the other face."]}}, "structure": {"about": "The lowest form at the interface, relaxed in r²SCAN, in Å, from the guest outwards. The interface is normal to z.", "cell": [[11.873, 4.132, 0.0], [2.315, 12.397, 0.0], [0.434, 0.321, 24.169]], "atoms": "S 0.00 0.00 0.00; Ta -1.37 -0.68 1.76; Ta 0.26 1.76 1.71; Ta 1.56 -0.83 1.79; Si 1.77 1.80 -0.57; Si 1.64 -2.19 -0.32; Si -0.18 -0.80 -2.77; Si -1.48 2.74 -0.50; N 0.15 0.06 3.21; Ti -0.14 1.96 -2.71; Si -1.42 -3.03 -0.47; Si 2.09 0.47 -2.72; Si -3.40 0.89 -0.48; Si -2.35 0.44 -2.62; Ti 3.57 -0.05 -0.69; Ta -0.01 -3.25 1.74; Ta -2.61 1.96 1.78; Ta 3.15 1.47 1.79; Si -3.66 -1.71 -0.46; Ti 2.22 -2.21 -2.75; N -1.42 -2.33 3.22; N -2.70 0.29 3.24; Ti 0.72 4.11 -0.73; N -1.08 2.68 3.22; N 1.47 -2.55 3.21; Ti -2.53 -2.28 -2.77; N 1.78 2.45 3.21; N 3.07 -0.17 3.26; Ta -4.19 -0.43 1.76; Si -0.22 -3.62 -2.81; Ta -2.93 -3.05 1.77; Ti 0.75 -4.51 -0.69; Ta -0.97 4.32 1.75; Si 4.07 2.56 -0.34; Si 3.98 -2.72 -0.54; Ta 2.88 -3.54 1.71; Si 2.21 3.35 -2.77; Ta 1.95 4.13 1.73; Ta -1.32 -0.67 4.66; Ta 4.41 -1.13 1.80; Si -0.24 0.52 -4.88; Ta 0.30 1.72 4.65; Si -2.57 3.28 -2.74; Ta 1.57 -0.89 4.67; Ti -4.00 3.49 -0.64; Ti -0.18 -2.21 -4.92; Si 2.20 -0.83 -4.91; Si 4.60 -0.80 -2.87; Si -0.33 4.68 -2.90; Si -2.51 -0.82 -4.87; Si -4.83 -0.87 -2.84; Ti 2.16 1.91 -4.89; Ta -2.58 1.94 4.67; Ta -0.04 -3.28 4.65; Ti 4.54 1.94 -2.84; Ti -3.72 -4.33 -0.72; N -4.33 -2.12 3.19; Ti -2.58 1.88 -4.88; Ta 3.18 1.51 4.66; N -0.15 -4.94 3.18; N -3.95 2.91 3.24; Ti -4.93 1.87 -2.69; Si -0.18 3.29 -4.94; N 0.55 5.07 3.17; Si -1.54 -5.72 -0.96; Si 2.21 -4.93 -2.73; N 4.33 -2.78 3.25; N 4.68 2.22 3.20; Si 3.08 5.23 -0.46; Ta -1.64 -5.65 1.62; N 0.19 0.05 6.10; Ta -2.92 -3.06 4.65; Ta -4.20 -0.46 4.67; Si -2.57 -4.97 -2.92; Si 4.50 -3.68 -2.75; Ta -0.95 4.34 4.65; Ta 4.80 3.90 1.78; N -3.02 -4.72 3.20; Si 2.16 -3.61 -4.90; Ta 2.84 -3.50 4.66; Ta 1.92 4.12 4.64; Ta 4.45 -1.10 4.67; Si -5.88 -2.87 -1.00; Si -2.57 -3.58 -4.95; Ta -5.83 -2.86 1.60; N -1.42 -2.34 6.11; N -2.70 0.27 6.12; Si 4.53 0.53 -4.95; N -1.08 2.66 6.10; N 3.42 4.86 3.23; N 1.46 -2.56 6.11; Si -4.88 -3.68 -2.95; N 1.80 2.45 6.10; N 3.07 -0.16 6.12; Ti 2.16 5.99 -2.84; Si -4.98 0.54 -4.88; Si 4.49 4.65 -2.70; Si -0.13 -4.98 -4.93; Ti 4.57 -2.26 -4.91; Si 2.12 4.63 -4.97; Ti 1.00 -0.12 -7.04; Si -2.65 4.61 -4.92; Si -1.33 1.27 -7.04; Ti 6.01 4.05 -0.71; Ta -4.52 -5.45 1.79; Si -1.40 -1.50 -7.01; Ti -4.92 -2.21 -4.96; Ta -1.65 -5.67 4.62; Si 4.60 3.34 -4.93; Si 0.96 2.61 -7.09; Ta 3.57 6.51 1.77; Si 1.04 -2.89 -7.02; Si -4.93 3.27 -4.90; Ta -1.31 -0.68 7.56; Ta 0.30 1.72 7.54; Ta 4.80 3.90 4.66; N -4.31 -2.12 6.11; Ta 1.58 -0.90 7.56; N -3.96 2.88 6.12; N -0.16 -4.94 6.10; Si 3.39 1.26 -7.03; Si 3.35 -1.54 -7.02; Ti -3.75 -0.14 -7.00; N 0.54 5.06 6.10; Ta -5.81 -2.84 4.63; N 4.34 -2.77 6.11; Si -6.01 -5.26 -0.37; N 4.68 2.23 6.10; N -5.93 -4.50 3.20; Si -4.13 -7.01 -0.43; Ta -2.58 1.93 7.57; Ti -1.40 3.98 -7.08; Ta -0.04 -3.28 7.58; N -3.03 -4.73 6.09; Ta 3.18 1.50 7.56; Ti -1.36 -4.29 -7.03; Si -3.80 2.61 -7.06; N 6.30 4.61 3.24; Ta -4.53 -5.45 4.65; Ti -2.55 -6.37 -5.00; Si -3.72 -2.92 -7.05; N 3.42 4.84 6.11; Ti -4.96 -6.36 -2.76; Si 5.29 6.69 -0.47; Si -4.90 -5.04 -4.99; Ta -2.92 -3.06 7.55; Ta -4.20 -0.46 7.59; Ta -0.96 4.33 7.54; Ta 3.54 6.51 4.66; Ti 3.38 3.99 -7.08; Ta 2.84 -3.50 7.57; Ta 1.92 4.12 7.55; Ta 4.45 -1.11 7.56; Ti 3.40 -4.28 -7.04; N 0.19 0.02 8.96; Si 1.03 5.36 -7.11; Ti 4.53 6.04 -4.87; N -4.64 -7.12 3.24; Ta 6.47 6.26 1.78; Si 0.95 -1.54 -9.12; Ti -1.35 -0.13 -9.21; Si 1.08 1.25 -9.21; N 5.07 7.22 3.22; N -1.41 -2.34 9.01; N -2.71 0.27 9.02; Si 5.71 2.60 -7.04; N -1.08 2.66 8.98; N 1.80 2.45 8.99; N 1.47 -2.56 9.04; N 3.09 -0.16 9.01; Ta -1.65 -5.67 7.54; N -5.92 -4.51 6.10; Si -1.39 -2.86 -9.09; Si -1.42 2.58 -9.23; Ti 3.38 -0.14 -9.14; Ta 4.79 3.90 7.57; Si -3.78 -5.69 -7.11; Si -3.68 1.22 -9.13; N 6.30 4.62 6.12; Ta -5.81 -2.84 7.55; Si -3.72 -1.54 -9.09; Ta -6.15 -7.80 1.79; Ta 6.42 6.29 4.67; Si 3.37 2.57 -9.21; Ti 1.03 -4.30 -9.13; Ti 1.02 3.99 -9.31; Si 3.38 -2.86 -9.19; N -4.32 -2.12 9.01; N -3.96 2.86 9.00; Si 3.32 6.69 -7.03; Ti -6.13 -4.30 -7.06; N -0.15 -4.95 9.03; N 0.52 5.06 8.97; Ta -4.53 -5.45 7.53; N 4.68 2.22 8.99; N 4.38 -2.79 9.00; N -4.65 -7.12 6.10; Ta 0.29 1.66 10.37; Ta -1.32 -0.67 10.43; N -3.01 -4.73 8.95; Si 5.78 5.42 -7.01; Ta 3.54 6.51 7.56; Ta 1.61 -0.86 10.47; N 5.04 7.23 6.11; N 3.39 4.84 8.99; Ti -3.81 3.99 -9.30; Si -1.43 -5.63 -9.16; Ti -3.76 -4.28 -9.24; Ta -2.56 1.97 10.50; Ta -6.15 -7.85 4.67; Ta -0.04 -3.28 10.58; Ta 3.16 1.57 10.50; Si 3.40 5.37 -9.25; Ta -2.92 -3.06 10.43; Si -6.06 -2.88 -9.14; Ta -0.96 4.33 10.48; Ta 1.83 4.14 10.45; Ta -4.20 -0.46 10.59; Ta 2.89 -3.49 10.46; Ta 4.49 -1.16 10.50; Ti 5.73 4.02 -9.12; Ti -0.06 2.14 -11.30; Si -0.22 -0.67 -11.51; Si 2.16 0.36 -11.34; Si -0.29 -3.63 -11.04; N -5.94 -4.52 8.96; Ti 1.99 -2.31 -11.25; Si -6.07 -7.04 -7.08; Si -2.51 0.44 -11.46; Ta 6.41 6.28 7.57; Ti -2.55 -2.19 -11.27; N 6.29 4.60 9.03; Ta -3.76 4.52 10.46; Ta -1.67 -5.70 10.47; Si -4.82 -0.76 -11.04; Ta 4.73 3.87 10.47; Si -2.52 3.23 -11.44; Si -3.69 -7.01 -9.24; Si 2.52 3.26 -11.47; Si 4.61 -0.64 -11.32; Ta -5.84 -2.89 10.46; N -4.64 -7.12 8.97; Ti -4.80 1.93 -11.24; Ti 4.73 2.02 -11.26; Si -0.25 4.79 -11.46; Si -6.19 -5.67 -9.22; Ta -6.15 -7.86 7.56; Ta -4.53 -5.42 10.35; N 5.04 7.25 8.98; Si 2.06 -5.08 -11.47; Si -2.59 -4.81 -11.49; Si 4.26 -3.41 -11.50; Si 5.68 6.75 -9.22; Ta 3.57 6.53 10.45; Ti 2.02 6.12 -11.26; Si -4.89 -3.70 -11.52; Si 4.80 4.76 -11.46; Ta 6.39 6.27 10.46; Ti -5.03 -6.53 -11.31"}, "notes_on_the_results": {"doubts": ["In r²SCAN, at the interface, the cell without the guest is magnetic, which may be an artefact."]}, "run_times": ["relaxations with the learned potential PET-MAD, which propose the guest's sites, 3 runs (96 to 259 atoms): 126 to 902 s each on 16 vCPUs (AMD EPYC).", "r²SCAN relaxation, 4 runs (96 atoms): 71 to 289 s each on 8 vCPUs (AMD EPYC, Intel Xeon).", "r²SCAN single point, with a search for lower electronic states, in the DFT code, 2 runs (96 atoms): 318 to 714 s each on 8 vCPUs (AMD EPYC, Intel Xeon).", "PBEsol stresses of the perfect crystal, for its lattice, in the DFT code (6 atoms): 76 s on 16 vCPUs (AMD EPYC).", "PBEsol single point, with a search for lower electronic states, in the DFT code, 2 runs (96 atoms): 182 to 210 s each on 8 vCPUs (AMD EPYC).", "RPBE stresses of the perfect crystal, for its lattice, in the DFT code (6 atoms): 59 s on 16 vCPUs (AMD EPYC).", "RPBE single point, with a search for lower electronic states, in the DFT code, 2 runs (96 atoms): 148 to 163 s each on 8 vCPUs (AMD EPYC).", "r²SCAN relaxation, 18 runs (259 atoms): 25 to 93 s each on one H200.", "r²SCAN relaxation, 11 runs (259 atoms): 720 to 3,243 s each on 16 vCPUs (AMD EPYC, Intel Xeon).", "r²SCAN single point, with a search for lower electronic states, in the DFT code, 10 runs (259 atoms): 188 to 480 s each on one H200.", "PBEsol single point, with a search for lower electronic states, in the DFT code, 5 runs (259 atoms): 64 to 103 s each on one H200.", "RPBE single point, with a search for lower electronic states, in the DFT code, 5 runs (259 atoms): 76 to 153 s each on one H200."]}